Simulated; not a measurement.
{"formula": "KPaTe2", "space_group": "R-3m", "property": "orbital make-up of the electronic states", "method": {"name": "r²SCAN+rVV10, with Löwdin's projections of the states", "program": "our DFT code", "known_error": "In our tests on 61 crystals, our DFT code and VASP agreed within 0.05 eV on a centre and 1 point on a share nine times in ten, but another choice of orbitals often changes a share by 10 to 60% of itself, and typically moves a centre by 0.1 eV, or by 0.3 for an early metal's d and 0.7 for a metal's p."}, "notes": ["Our DFT code projects the states on free atoms' orbitals, made orthogonal by Löwdin's method, and our own script averages over energy, so counts and shares are approximate.", "A shell's centre is the mean energy of the middle 80% of its filled states, over all its element's atoms, and its marks are the means around their 10% and 90% points. Its count includes its share of the bonds, so a formally empty shell has one too.", "Energies are from the Fermi level, and states are counted down to −12 eV, or −17 for K 3p, Pa 6d, Te 5s and Te 5p. A shell may have gaps between its marks, so its centre is a mean and needn't be a level. Weight in a distant band can pull a mark far out, and the centre too.", "In reality the 5f states of Pa are much changed by spin–orbit coupling and by correlation, which are left out, so their figures are only a rough guide.", "Densities of states are of both spins, and are converged to about 5%, except beside narrow peaks and in dips. Those at the Fermi level are averaged over about 0.1 eV, so beside a steep edge they take in its tail.", "The empty d shell of K isn't projected on, though those of Ca, Sr and Ba are. So the other atoms' figures take in part of that weight, and can read up to about a fifth higher than they would beside one of those three.", "The rest of the states lies in shells that aren't named, such as most elements' outer s, or in no orbital, as between the atoms. Most metals' empty p shells aren't projected on, so their neighbours' counts and shares take in part of that weight.", "The d shell of Pa is wide enough to take in part of the neighbours' states, so its weight in the filled states and at the Fermi level can be too high.", "These states are calculated without spin–orbit coupling, which would split Te 5p.", "The remaining notes are on the crystal's structure and ground state.", "Few compounds of Pa have been made, so a missing competing phase is likelier than usual.", "A partly filled 5f shell has several states in r²SCAN, and a calculation can end in one that is up to 0.1 eV per atom above the lowest, with another gap and another ranking of the magnetic orders. In our tests, r²SCAN's volumes for metals with moments on uranium, plutonium or americium ran from 6% too small to 15% too large.", "The ground state's moments on protactinium are the spins alone, without the orbital moments that spin–orbit coupling brings. The real moments on protactinium, and their order, may be quite different, and in many such metals they vanish.", "DFT can miss strong correlation in the 5f bands of protactinium, so the real states at the Fermi level may be quite different.", "r²SCAN+rVV10 can give a metal moments that are too large, or that the real one lacks, and can choose the wrong order."], "caution": "The crystal's structure or ground state is in some doubt; see the notes after the results.", "values": {"filled_shells": {"K 3p": {"electrons_per_atom": 6.0, "centre_eV": -15.35, "lower_mark_eV": -15.4, "upper_mark_eV": -15.3}, "Pa 6d": {"electrons_per_atom": 2.6, "centre_eV": null, "lower_mark_eV": null, "upper_mark_eV": -0.4}, "Pa 5f": {"electrons_per_atom": 1.9, "centre_eV": -0.83, "lower_mark_eV": -3.1, "upper_mark_eV": -0.2}, "Te 5s": {"electrons_per_atom": 1.7, "centre_eV": -11.68, "lower_mark_eV": -12.0, "upper_mark_eV": -11.0}, "Te 5p": {"electrons_per_atom": 4.5, "centre_eV": -3.33, "lower_mark_eV": -4.4, "upper_mark_eV": -2.5}}, "states_at_the_fermi_level_per_eV_per_atom": 0.39, "mean_states_per_eV_per_atom_in_ranges_from_the_fermi_level": {"−1.5 to 0 eV": 0.33, "−0.3 to 0 eV": 0.49, "0 to 0.3 eV": 0.74, "0 to 1.5 eV": 1.64}, "shares_at_the_fermi_level_percent": {"Pa 5f": 57, "Pa 6d": 33, "Te 5p": 6, "the rest": 4}, "states_at_the_fermi_level_per_eV_per_atom_of_its_element": {"Pa 6d": 0.52, "Pa 5f": 0.89, "Te 5s": 0.003, "Te 5p": 0.045}}, "structure": {"cell": {"a": 4.411, "c": 25.078}, "sites": [["K", "3a", 0, 0, 0], ["Pa", "3b", 0, 0, 0.5], ["Te", "6c", 0, 0, 0.2402]], "relaxed_in": "r²SCAN+rVV10", "starting_structure": "a calculated one from the Open Quantum Materials Database"}, "ground_state": {"method": "r²SCAN+rVV10", "program": "our DFT code", "energy_above_hull_meV_per_atom": 17, "magnetic_order": "antiferromagnetic", "kind_of_order_is_decided_in_this_method": false}, "notes_on_the_results": {"notes": ["Part of Pa 6d lies far down, among the s bands, which pull its lower mark down to −10.2 eV, and can pull its centre too, which comes out at −3.72 eV, so neither is given as a value.", "Within 1.5 eV of the Fermi level the density of states, per eV and atom and averaged over about 0.1 eV, is highest (3.93) at +1.45 eV. Unaveraged, it is under 0.002, as in a gap or a very light band, from about −1.88 to −0.58 eV.", "The remaining notes are on the crystal's structure and ground state.", "The magnetic order is undecided, since the lowest states are too close to rank with confidence.", "A distortion to a lower symmetry strains the crystal by up to 2.2%, which is averaged out in the structure that is given.", "Spin–orbit coupling takes the ground state's density of states at the Fermi level from 0.39 to 0.49 per eV per atom."]}, "run_times": {"this_property": ["Our DFT code, r²SCAN+rVV10 single point with density of states (8 atoms, 243 k-points, 1,156-point k-mesh for the density of states, spin-polarised): 90 s on 16 vCPUs (Intel Xeon)."]}}